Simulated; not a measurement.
{"formula": "C18H26K2N2O4S4", "space_group": "P-1", "property": "Seebeck coefficient against doping and temperature", "of": {"carriers": "electrons"}, "method": {"name": "Boltzmann equation at a constant relaxation time, on r²SCAN's bands with spin–orbit coupling and without rVV10", "program": "The DFT code and BoltzTraP2 26.3.1", "known_error": "In our only tests with gaps over 1 eV in r²SCAN, on three oxides and TiCoSb, whose gaps reach 2.2 eV, it fell short of all 14 measured coefficients, typically by a third. Our checks add no k-points between the lines that a note describes, so a value can occasionally be off by several times what they show, above all where many bands cross near an edge, as in a supercell."}, "notes": ["Each mass is that of one parabolic band with as many electrons and the same conductivity or Seebeck coefficient.", "The values without an axis are for grains of all orientations side by side. In so low a symmetry the axes are the conductivity's principal ones, which are found anew at each doping and temperature.", "While one sign of carrier conducts, the coefficient depends on how the relaxation time changes with energy, and not on its length. The second set of values has scattering in proportion to the density of states, which in doped crystals missed measurements by more, nearly always falling short, and sometimes had the wrong sign.", "The highest power factor is sought among the dopings of 10¹⁷ to 10²¹ per cm³ that give the coefficient the carriers' own sign, and leave the Fermi level within 0.5 eV of the gap.", "Doping only moves the Fermi level in the static crystal's bands, which is crude at 10²¹ per cm³. Phonon drag and polarons are left out, and whether the crystal can be so doped or so heated isn't calculated.", "The remaining notes are on the crystal's structure and ground state.", "The gap in r²SCAN+rVV10 is typically 20 to 30% too narrow, by our tests."], "values": {"net_doping_per_cm3": [1e+18, 1e+19, 1e+20, 1e+21], "seebeck_coefficient_microvolt_per_K": {"300 K": [-689, -491, -292, -90], "600 K": [-733, -535, -336, -134], "900 K": [-763, -564, -366, -166]}, "seebeck_coefficient_with_scattering_by_density_of_states_microvolt_per_K": {"300 K": [-658, -460, -265, -77], "600 K": [-717, -518, -320, -120], "900 K": [-749, -550, -352, -152]}, "seebeck_coefficient_by_axis_microvolt_per_K": {"best conducting": {"300 K": [-690, -491, -293, -86], "600 K": [-724, -526, -327, -120], "900 K": [-747, -548, -349, -145]}, "second": {"300 K": [-668, -469, -272, -82], "600 K": [-737, -539, -341, -159], "900 K": [-809, -611, -415, -226]}, "third": {"300 K": [-726, -528, -329, -130], "600 K": [-790, -592, -394, -188], "900 K": [-793, -594, -394, -189]}}, "conductivity_over_relaxation_time_1e18_per_ohm_m_s": {"300 K": [0.0063, 0.063, 0.62, 5.0], "600 K": [0.0041, 0.041, 0.4, 3.3], "900 K": [0.0029, 0.028, 0.28, 2.4]}, "conductivity_over_relaxation_time_by_axis_1e18_per_ohm_m_s": {"best conducting": {"300 K": [0.015, 0.15, 1.4, 12], "600 K": [0.0092, 0.092, 0.9, 7.3], "900 K": [0.0061, 0.06, 0.59, 4.9]}, "second": {"300 K": [0.0029, 0.029, 0.28, 1.9], "600 K": [0.0017, 0.017, 0.17, 1.4], "900 K": [0.0013, 0.013, 0.13, 1.2]}, "third": {"300 K": [0.0014, 0.014, 0.14, 1.3], "600 K": [0.0013, 0.013, 0.13, 1.3], "900 K": [0.0012, 0.012, 0.12, 1.0]}}, "fermi_level_above_the_conduction_band_bottom_eV": {"300 K": [-0.15, -0.09, -0.03, 0.05], "600 K": [-0.36, -0.24, -0.12, 0.02], "900 K": [-0.58, -0.4, -0.22, -0.03]}, "conductivity_mass_in_electron_masses": {"300 K": [4.4, 4.4, 4.5, 5.7], "600 K": [6.9, 6.9, 7.0, 8.5], "900 K": [9.9, 9.9, 10, 12]}, "seebeck_mass_in_electron_masses": {"300 K": [4.6, 4.5, 4.4, 3.2], "600 K": [3.2, 3.2, 3.1, 2.6], "900 K": [2.7, 2.7, 2.6, 2.4]}, "highest_power_factor_over_relaxation_time_1e10_W_per_m_K2_s": {"300 K": 6.9, "600 K": 7.0, "900 K": 6.9}, "doping_at_that_power_factor_per_cm3": {"300 K": 3e+20, "600 K": 5e+20, "900 K": 7e+20}, "seebeck_coefficient_at_that_power_factor_microvolt_per_K": {"300 K": -186, "600 K": -195, "900 K": -199}, "gap_of_these_bands_eV": 2.99}, "structure": {"cell": {"a": 6.333, "b": 7.98, "c": 12.025, "alpha": 102.23, "beta": 102.98, "gamma": 92.35}, "sites": [["K", "2i", 0.0852, 0.1778, 0.4068], ["C", "2i", 0.0129, 0.1233, 0.8259], ["C", "2i", 0.0903, 0.7952, 0.8654], ["C", "2i", 0.1142, 0.1442, 0.1378], ["C", "2i", 0.124, 0.6182, 0.888], ["C", "2i", 0.1526, 0.9812, 0.1567], ["C", "2i", 0.2163, 0.063, 0.828], ["C", "2i", 0.2553, 0.9005, 0.8483], ["C", "2i", 0.3383, 0.4711, 0.7554], ["C", "2i", 0.4951, 0.4282, 0.0326], ["O", "2i", 0.2807, 0.0052, 0.5639], ["O", "2i", 0.4746, 0.7033, 0.5418], ["N", "2i", 0.3237, 0.5493, 0.8649], ["H", "2i", 0.0164, 0.4699, 0.1646], ["H", "2i", 0.0187, 0.7516, 0.1923], ["H", "2i", 0.1306, 0.6232, 0.9806], ["H", "2i", 0.2442, 0.2269, 0.1266], ["H", "2i", 0.3119, 0.9348, 0.1595], ["H", "2i", 0.343, 0.1418, 0.8104], ["H", "2i", 0.3758, 0.1012, 0.6178], ["H", "2i", 0.3669, 0.9054, 0.5585], ["H", "2i", 0.343, 0.4258, 0.0604], ["H", "2i", 0.4131, 0.853, 0.8474], ["H", "2i", 0.3861, 0.621, 0.5658], ["H", "2i", 0.4519, 0.6622, 0.4564], ["H", "2i", 0.4968, 0.6952, 0.0256], ["S", "2i", 0.1248, 0.4709, 0.6393], ["S", "2i", 0.4293, 0.624, 0.2627]], "relaxed_in": "r²SCAN+rVV10", "starting_structure": "a measured one from the Crystallography Open Database"}, "ground_state": {"method": "r²SCAN+rVV10", "program": "dft", "energy_above_hull_meV_per_atom": 121, "magnetic_order": "none"}, "notes_on_the_results": {"notes": ["The bands have a gap of 2.99 eV, against a gap of 2.99 eV without spin–orbit coupling.", "Within 0.3 eV of their bottom, the conduction bands have minima at the zone-boundary point k = (0.5, 0, −0.5) (one valley), at a point near k = (0.4, −0.17, 0.19) (2 valleys, 0.13 eV higher), at a point near k = (−0.07, 0.27, 0.42) (one valley, 0.24 eV higher), at the zone-boundary point k = (0, 0.5, −0.5) (one valley, 0.26 eV higher) and further off at other points. Here k is in the reciprocal axes of the conventional cell. Valleys with a barrier of under 15 meV between them count as one. Where two bands cross, the interpolation can make the crossing look like a valley.", "The sums count the calculated bands' states within 1.2 eV of the band edges, with BoltzTraP2's limit on the Fermi function's argument (fd._FD_XMAX) set to 60. For the second set, our script finds the mean squared velocity at each energy in bins of 0.005 meV, on up to eight randomly shifted k-meshes.", "BoltzTraP2 interpolated the bands from 532 k-points that symmetry leaves distinct, and misses further points near the edges by about 1 meV. The crystal's lattice planes lie up to 11.4 Å apart, so each k-point near a band edge was put on a line of 12 across the zone, at right angles to those planes. As a check, the sums were repeated with lines of half as many, and with a Fourier series that is smoother from one line to the next, each time with other random shifts. That changes the given tables of Seebeck coefficients and conductivities by 2% or less, with a coefficient's size taken as at least 86 μV/K and at most 500."]}, "run_times": {"this_property": ["r²SCAN single point, 2 runs (56 atoms): 9 s (20 k-points) and 18 s (72 k-points) on 16 vCPUs (AMD EPYC).", "r²SCAN single point with band energies, 3 runs (56 atoms, 20 k-points): from 18 s (bands at 64 k-points) to 25 s (bands at 105 k-points) on 16 vCPUs (AMD EPYC), summing to 64 s.", "r²SCAN+SOC single point with band energies, 2 runs (56 atoms, 20 k-points): 67 s (bands at 37 k-points) and 2.0 min (bands at 162 k-points) on 16 vCPUs.", "r²SCAN+SOC single point with band energies, 2 runs (56 atoms, 20 k-points): 2.3 min (bands at 185 k-points) and 8.7 min (bands at 186 k-points) on 16 vCPUs (Intel Xeon).", "BoltzTraP2, band interpolation and Boltzmann transport, 3 runs (56 atoms, 12 bands): from 13 s (268 irreducible k-points) to 17 s (532 irreducible k-points) on 4 vCPUs (AMD EPYC), summing to 45 s.", "BoltzTraP2, band interpolation and search for valleys (56 atoms, 12 bands, 167 irreducible k-points): 2 s on 4 vCPUs (Intel Xeon).", "Together these used 4.2 vCPU-hours."]}}